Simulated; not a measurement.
{"formula": "BaAlB4O8(OH)·H2O", "space_group": "C2/c", "property": "electric field gradients and quadrupole couplings", "method": {"name": "r²SCAN", "program": "dft", "known_error": "In our tests on 74 crystals, 83 quadrupole couplings of various elements lay typically 10% from the measured ones, and within 25% four times in five, though small ones can be far off."}, "notes": ["The gradients are for atoms at rest. Vzz is the tensor's principal value of largest size. A coupling is the size of eQVzz/h, for the isotope's tabulated quadrupole moment Q (Stone, IAEA, INDC(NDS)-0833, 2021). A site's number counts its element's sites in the structure's order.", "Our tests had no ²H. Where water or a CH₃, NH₃ or NH₄ group turns, a measured coupling is an average, and can be far smaller.", "The remaining notes are on the crystal's structure and ground state.", "The gap in r²SCAN is typically 20 to 30% too narrow, by our tests."], "caution": "Some of these results are doubtful; see the notes after them.", "values": {"sites": {"Ba": {"Vzz_1e21_V_per_m2": 9.95, "asymmetry": 0.65, "isotope": "137Ba", "quadrupole_coupling_size_MHz": 56.8, "highest_NQR_line_MHz": 30.3}, "Al": {"Vzz_1e21_V_per_m2": -0.7, "asymmetry": 0.38, "Vzz_axis": "at 14° to its shortest bond (to O)", "isotope": "27Al", "quadrupole_coupling_size_MHz": 2.46, "highest_NQR_line_MHz": 0.72}, "H1": {"Vzz_1e21_V_per_m2": 3.06, "asymmetry": 0.1, "isotope": "2H", "quadrupole_coupling_size_MHz": 0.212, "highest_NQR_line_MHz": 0.164}, "H2": {"Vzz_1e21_V_per_m2": 3.96, "asymmetry": 0.12, "isotope": "2H", "quadrupole_coupling_size_MHz": 0.274, "highest_NQR_line_MHz": 0.214}, "H3": {"Vzz_1e21_V_per_m2": 3.29, "asymmetry": 0.13, "isotope": "2H", "quadrupole_coupling_size_MHz": 0.228, "highest_NQR_line_MHz": 0.178}, "B1": {"Vzz_1e21_V_per_m2": 2.49, "asymmetry": 0.38, "isotope": "11B", "quadrupole_coupling_size_MHz": 2.44, "highest_NQR_line_MHz": 1.25}, "B2": {"Vzz_1e21_V_per_m2": 2.51, "asymmetry": 0.32, "isotope": "11B", "quadrupole_coupling_size_MHz": 2.47, "highest_NQR_line_MHz": 1.25}, "B3": {"Vzz_1e21_V_per_m2": -0.28, "asymmetry": 0.98, "isotope": "11B", "quadrupole_coupling_size_MHz": 0.273, "highest_NQR_line_MHz": 0.157}, "B4": {"Vzz_1e21_V_per_m2": 2.57, "asymmetry": 0.13, "isotope": "11B", "quadrupole_coupling_size_MHz": 2.52, "highest_NQR_line_MHz": 1.26}, "O1": {"Vzz_1e21_V_per_m2": 6.58, "asymmetry": 0.38, "isotope": "17O", "quadrupole_coupling_size_MHz": 4.08, "highest_NQR_line_MHz": 1.19}, "O2": {"Vzz_1e21_V_per_m2": 8.15, "asymmetry": 0.14, "isotope": "17O", "quadrupole_coupling_size_MHz": 5.05, "highest_NQR_line_MHz": 1.51}, "O3": {"Vzz_1e21_V_per_m2": 7.43, "asymmetry": 0.38, "isotope": "17O", "quadrupole_coupling_size_MHz": 4.6, "highest_NQR_line_MHz": 1.34}, "O4": {"Vzz_1e21_V_per_m2": 5.28, "asymmetry": 0.51, "isotope": "17O", "quadrupole_coupling_size_MHz": 3.27, "highest_NQR_line_MHz": 0.936}, "O5": {"Vzz_1e21_V_per_m2": 8.45, "asymmetry": 0.24, "isotope": "17O", "quadrupole_coupling_size_MHz": 5.23, "highest_NQR_line_MHz": 1.55}, "O6": {"Vzz_1e21_V_per_m2": 10.3, "asymmetry": 0.44, "isotope": "17O", "quadrupole_coupling_size_MHz": 6.39, "highest_NQR_line_MHz": 1.85}, "O7": {"Vzz_1e21_V_per_m2": -14.0, "asymmetry": 0.85, "isotope": "17O", "quadrupole_coupling_size_MHz": 8.67, "highest_NQR_line_MHz": 2.35}, "O8": {"Vzz_1e21_V_per_m2": 6.06, "asymmetry": 0.46, "isotope": "17O", "quadrupole_coupling_size_MHz": 3.75, "highest_NQR_line_MHz": 1.08}, "O9": {"Vzz_1e21_V_per_m2": 6.21, "asymmetry": 0.73, "isotope": "17O", "quadrupole_coupling_size_MHz": 3.85, "highest_NQR_line_MHz": 1.06}, "O10": {"Vzz_1e21_V_per_m2": 8.0, "asymmetry": 0.38, "isotope": "17O", "quadrupole_coupling_size_MHz": 4.95, "highest_NQR_line_MHz": 1.44}}}, "structure": {"cell": {"a": 12.424, "b": 7.13, "c": 19.175, "beta": 107.82}, "sites": [["Ba", "8f", 0.2019, 0.1833, 0.1013], ["Al", "8f", 0.1487, 0.1869, 0.4428], ["H", "8f", 0.0396, 0.2075, 0.2015], ["H", "8f", 0.1003, 0.0767, 0.7949], ["H", "8f", 0.1531, 0.1859, 0.7419], ["B", "8f", 0.0052, 0.4943, 0.0776], ["B", "8f", 0.054, 0.1813, 0.9291], ["B", "8f", 0.1516, 0.2532, 0.602], ["B", "8f", 0.166, 0.2341, 0.2961], ["O", "8f", 0.0214, 0.3129, 0.4377], ["O", "8f", 0.0547, 0.1234, 0.5878], ["O", "8f", 0.0804, 0.3723, 0.9302], ["O", "8f", 0.1054, 0.1769, 0.3398], ["O", "8f", 0.1156, 0.45, 0.5981], ["O", "8f", 0.1217, 0.2321, 0.2205], ["O", "8f", 0.1295, 0.1975, 0.7862], ["O", "8f", 0.1437, 0.0645, 0.9508], ["O", "8f", 0.2122, 0.2157, 0.549], ["O", "8f", 0.2239, 0.2048, 0.6765]], "relaxed_in": "r²SCAN", "starting_structure": "a calculated one from the Materials Project"}, "ground_state": {"method": "r²SCAN", "program": "dft", "energy_above_hull_meV_per_atom": 3, "magnetic_order": "none"}, "notes_on_the_results": {"notes": ["By Löwdin's projections, Al's p orbital along the axis of Vzz holds 0.38 electrons, and the two across it 0.39 each on average. These counts move charge from anions to cations, so they compare only between sites with like neighbours, and to about 0.03 electron. In our tests an imbalance of under 0.2 electron followed the gradient poorly.", "Where the asymmetry is near 1, Vzz's sign and axis say little."]}, "run_times": {"this_property": ["r²SCAN single point with electric field gradients (76 atoms, 54 k-points): 27 s on 16 vCPUs (AMD EPYC).", "r²SCAN single point (76 atoms, 54 k-points): 37 s on 16 vCPUs (AMD EPYC).", "Together these used 17 vCPU-minutes."]}}